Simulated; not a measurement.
{"formula": "Dy2O3", "space_group": "Ia-3", "property": "point defect", "of": {"defect": "interstitial Li"}, "method": {"name": "r²SCAN supercell at one k-point, searched from several starting structures in PBEsol, corrected for its size, and set against HSE06's band edges, with the energies of the states that are stable or nearly so from a larger supercell of 160 atoms", "program": "VASP 6.6.1, with our DFT code for the band edges and the permittivity, and pydefect 0.10.1 for the correction", "known_error": "This sort of defect wasn't checked systematically, but donors' levels deeper than 0.1 eV were 0.4 eV from measured ones on average, and anion vacancies' 0.6 eV; formation energies were 0.5 eV off for Schottky and Frenkel pairs, nearly all in halides, and a like calculation of neutral oxygen vacancies was 0.8 eV off; those tests had no larger supercell."}, "notes": ["Charges from +1 to −1 were calculated, in a supercell of 80 atoms whose images lie 10.6 Å apart. There, at one mean-value k-point, away from Γ, VASP relaxed eight defect structures with PBEsol, and then, with r²SCAN, the best at each charge that the defect held. A relaxation stops, often at its first step in the second functional, once it is predicted to gain under 4 meV more in the first or 8 meV in the second, and that gain is counted. One that runs out of steps may have up to 50 meV left. The size correction (after Kumagai and Oba) uses a static permittivity of 12.8.", "Aligned by the mean electrostatic potential, HSE06's valence-band top lies 0.71 eV below r²SCAN's, and its conduction-band bottom 0.25 eV above r²SCAN's, whose gap is 4.52 eV with the supercell's settings. The 4f electrons of Dy are held in the core, so any band edge, level or trapping that they would bring is left out. Unless it is said below, a deep level stays put while those edges move, so its depth changes by that edge's shift.", "Only its likeliest places were calculated, so a lower one may have been missed. Only the nearest neighbours are listed, so longer bonds may be left out. HSE06 often makes so wide a gap too narrow, by a few tenths of an eV or, in the widest, by over 2 eV, so levels may lie further from one edge or both than is given, and one just inside the true gap may be missed. The edges' error also passes into the formation energies of charged states, and of those with a shallow or localised carrier.", "The remaining notes are on the crystal's structure and ground state.", "Dy is calculated as trivalent, with its 4f electrons held in the core, so their moment and levels are left out. Its PAW file is pslibrary's, regenerated with an added f projector that was set by agreement with VASP.", "The gap in r²SCAN is usually too narrow, but the 4f levels that are left out, above all Pr's and Tb's, can really lie inside a wide gap, and make the real one narrower still."], "caution": "Some of these results are doubtful; see the notes after them.", "values": {"host_band_gap_eV": 5.48, "stable_charges": [1, 0], "further_charges_may_be_stable": true, "transition_levels": [{"charges": "+1/0", "above_valence_band_eV": null, "below_conduction_band_eV": null}], "formation_energy_with_fermi_level_at_valence_band_top_eV": {"+1": -3.67, "0": null, "-1": 6.74}, "formation_energy_with_fermi_level_in_mid_gap_eV": -0.93, "growth_for_these_energies": {"favours_the_defect": "most", "chemical_potentials_from_elements_at_0_K_eV": {"Li": 0.0}, "in_equilibrium_with": ["elemental Li"]}, "unpaired_electrons": {"+1": 0, "0": 1}}, "structure": {"cell": {"a": 10.598}, "sites": [["Dy", "8a", 0, 0, 0], ["Dy", "24d", 0.2825, 0, 0.25], ["O", "48e", 0.0986, 0.141, 0.6295]], "relaxed_in": "r²SCAN", "starting_structure": "a calculated one from the Materials Project"}, "ground_state": {"method": "r²SCAN", "program": "our DFT code", "energy_above_hull_meV_per_atom": 0, "magnetic_order_without_4f_moments": "none"}, "notes_on_the_results": {"notes": ["With r²SCAN, VASP also relaxed the states that are stable or nearly so in a larger supercell, of 160 atoms whose images lie 15.0 Å apart, and corrected them likewise. That changed their energies by 0.00 eV at +1, −0.02 eV at 0, −0.01 eV at 0 with the electron trapped and 0.00 eV at −1. The results include those changes, while the structures, the relaxation that follows a capture and any other state's energy are the first cell's. Counting from the valence-band top, the first cell alone gave (+1/0) at 4.86 eV. Not all of that is settled.", "It isn't known whether the defect can turn negative.", "At a charge of +1, it has 4 O at 1.84 to 2.19 Å. At a charge of 0 the defect has the localised electron. It is shared by two Dy, which close from 3.91 to 3.68 Å and hold 26% and 15% of its orbital.", "The following capture's numbers are only for information, and aren't settled, since the energy of one of its two charges isn't. At a charge of 0 the defect can capture a hole from the valence-band top, which frees 4.85 eV. The atoms then move, by 3.8 amu^½ Å in mass-weighted distance, and give 1.28 eV to phonons, so the emission peaks at 3.56 eV. Of that relaxation, 0.31 eV is the correction for the cell's size, mostly for the ions' polarisation beyond it. The motion and its forces are only those within the cell. By the forces that set off that motion, the phonons' mean energy is 47 meV, and so the Huang–Rhys factor is 27. That makes the band 0.58 eV wide at half its height in the cold, and 0.68 eV at 300 K. The two states' parabolas cross 2.5 eV up, which is the classical barrier to capture without light. Any error in HSE06's gap passes into these energies.", "At a charge of 0 the electron is loosely trapped. In our tests such ones came out up to 1.1 eV deeper than in HSE06, so that charge's energy and levels aren't settled.", "These numbers aren't settled, and are only for information. With the Fermi level at the valence-band top, the formation energy came out at 1.17 eV at a charge of 0. A localised carrier's energy is from an orbital of the distorted cell without it, and moves with its band edge from r²SCAN to HSE06. Counted from the valence-band top, the runs put the level (+1/0) at 4.85 eV.", "With the Fermi level less than 3.67 eV above the valence-band top its energy is below zero, so it would form until it had pushed the Fermi level back.", "The remaining notes are on the crystal's structure and ground state.", "Only estimates put some other structures of this formula higher, so one may still be lower. They rest partly on a stored DFT result in VASP's r²SCAN+rVV10, shifted by a fit to the scale of our DFT code's r²SCAN, and partly on a structure that a learned potential relaxed, and DFT didn't."]}, "run_times": {"this_property": ["Our DFT code, r²SCAN single point (40 atoms, 3×3×3 k-mesh): 10 s on 4 vCPUs (AMD EPYC).", "Our DFT code, HSE06 single point with band energies (40 atoms, 2×2×2 k-mesh, bands at 2 k-points): 2.6 min on 16 vCPUs (AMD EPYC).", "Our DFT code, r²SCAN single point with band energies (40 atoms, 32 k-points, bands at 4 k-points): 18 s on 4 vCPUs (AMD EPYC).", "Our DFT code, r²SCAN DFPT Γ-point phonons, permittivity and Born charges with their ground state (40 atoms, 3×3×3 k-mesh): 9.3 min on 16 vCPUs (AMD EPYC).", "pydefect, finite-size charge corrections, 18 runs: 2 to 4 s each on 4 vCPUs, summing to 45 s.", "Its runs, timed or not, include those on the perfect crystal, and any on an element, but not those behind its hull of competing phases."]}}